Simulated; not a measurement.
{"formula": "RbMnO2", "space_group": "P-1", "property": "effective masses", "method": {"name": "r²SCAN+U without spin–orbit coupling or phonons, as the bare bands' conductivity masses, averaged over each edge's carriers at 300 K", "program": "The DFT code and BoltzTraP2 26.3.1"}, "notes": ["A carrier's mass is the harmonic mean over directions.", "The distance to the next band is the least at one k-point, among the states within 0.1 eV of the edge.", "The moments are held in their order, which a real crystal may have lost at 300 K. Another order, even of nearly the same energy, can halve or double a heavy mass.", "Values are capped at 50 mₑ. A heavier mass is only rough, and the interpolation's noise can make it far too light.", "These masses can depend strongly on the U, and with the same U two codes differed by a quarter in one of our tests. Real carriers in such a crystal may hop as small polarons, which are left out.", "The remaining notes are on the crystal's structure and ground state.", "In our tests on oxides, the gap in r²SCAN with a U missed measured ones by 0.5 eV on average, and was about as often too wide as too narrow.", "r²SCAN+U can choose the wrong magnetic order, or give one to a crystal that really has none."], "caution": "Some of these results are doubtful; see the notes after them.", "values": {"electron_mass_mₑ": 2.3, "electron_masses_by_direction_mₑ": {"along c": 0.94, "at 21° from the normal to the bc plane": 5.8, "at 17° from [110]": 22}, "electron_density_of_states_mass_mₑ": 6.2, "effective_density_of_conduction_states_at_300_K_per_cm3": 3.8e+20, "distance_to_the_next_conduction_band_of_its_spin_eV": 0.0, "hole_mass_mₑ": 37, "hole_masses_by_direction_mₑ": {"at 5° from the normal to the ab plane": 17, "at 4° from b": "over 50", "normal to the bc plane": "over 50"}, "hole_density_of_states_mass_mₑ": 15, "effective_density_of_valence_states_at_300_K_per_cm3": 1.5e+21, "distance_to_the_next_valence_band_of_its_spin_eV": 0.0}, "structure": {"cell": {"a": 6.564, "b": 7.725, "c": 8.498, "alpha": 77.54, "beta": 88.49, "gamma": 78.83}, "sites": [["Rb", "2i", 0.0191, 0.457, 0.2673], ["Rb", "2i", 0.1535, 0.1113, 0.6185], ["Rb", "2i", 0.1724, 0.1291, 0.0288], ["Mn", "2i", 0.4016, 0.6729, 0.0487], ["Mn", "2i", 0.404, 0.6764, 0.3816], ["Mn", "2i", 0.4156, 0.6777, 0.7144], ["O", "2i", 0.2128, 0.763, 0.2007], ["O", "2i", 0.2277, 0.7686, 0.5365], ["O", "2i", 0.2284, 0.7772, 0.8626], ["O", "2i", 0.3888, 0.3807, 0.4464], ["O", "2i", 0.3897, 0.382, 0.1075], ["O", "2i", 0.3968, 0.3734, 0.7794]], "relaxed_in": "r²SCAN+U (U = 1.7 eV on Mn)", "starting_structure": "a calculated one from the Materials Project"}, "ground_state": {"method": "r²SCAN+U", "program": "dft", "energy_above_hull_meV_per_atom": 0, "magnetic_order": "antiferromagnetic"}, "notes_on_the_results": {"notes": ["Holes: 16.9 mₑ at 5° from the normal to the ab plane, 54 at 4° from b and 230 normal to the bc plane, with a harmonic mean of 36.6. Their density-of-states mass, with all bands and valleys, is 15.0 mₑ. At the edge's own wavevector, the next band of its spin lies 0.09 eV lower. Among the states within 0.1 eV of the edge, that vertical distance falls to zero.", "The magnetic cell is twice as large as the crystal's primitive cell. That folds the bands, so the next band can be the same one, brought from another wavevector.", "A check of the slopes at some points suggests that the interpolation makes the holes about 9% too heavy."], "on_the_method": {"known_error": "We have no test on magnets or on bands as narrow as its holes', whose masses depend strongly on the functional and the U, and whose real carriers often hop as small polarons."}}, "run_times": {"this_property": ["r²SCAN+U single point with band energies, 11 runs (48 atoms, 48 k-points, spin-polarised): from 44 s (bands at 1 k-point) to 4.8 min (bands at 203 k-points) on 16 vCPUs (AMD EPYC), summing to 38 min.", "BoltzTraP2, band interpolation and Boltzmann transport (48 atoms, 26 bands, 758 irreducible k-points): 42 s on 4 vCPUs (AMD EPYC).", "Together these used 10 vCPU-hours."]}}